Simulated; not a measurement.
{"material": "amorphous SiO₂/largely crystalline HfO₂ with an oxide layer of 75% Sc and 25% Mo", "family": "dipole layers between amorphous silica and largely crystalline hafnia", "design": {"dopant": "Sc", "codopant": "Mo", "share": 25}, "added_cations_1e14_per_cm2": {"Mo": 1.81, "Sc": 5.44}, "method": "Learned potentials made this structure. NEP89 quenched the two films, and PET-MAD relaxed them, and then, with every mass set to 25 u, melted the middle of the stack at 5000 K, held it at 3200 K for 4.5 ps, cooled it to 1400 K in 9 ps and then to 100 K, and relaxed it. r²SCAN at 500 eV (PAW, Γ point, dipole correction) then relaxed it for up to 12 steps, towards 0.12 eV/Å. Atoms tagged 0 stayed where the potentials put them, and those tagged 2 moved as one body. The undoped stacks' and crystalline oxides' values were calculated beforehand in the DFT code, with the same PAW files. A threshold shift is the vacuum step of a blank, which is the same stack with a layer of HfO₂, less this stack's.", "check_against_measurements": "This method missed its check: for six elements, differences between mean shifts were 0.32 V off, where 0.25 was allowed and predicting no change gives 0.44. That supports a large change's direction, and not its size. The other quantities are unchecked. No measured shift was compared for Mo. Measured with Sc alone, in other stacks: −0.05 V for a whole film of its oxide, with fixed charge taken out (Adachi et al., ECS Transactions 11(4), 157, 2007).", "limits": "There is no silicon channel, gate metal or fixed charge, and the layer was put at the interface by hand. The potentials have no explicit long-range electrostatics. PET-MAD's energies favour large dipoles more than r²SCAN's do, so it probably exaggerates differences between layers. The slab's free faces can set its gap. The melt's height is fixed by an assumed volume for each oxide, which the added thickness mostly repeats.", "note": "This is one small glass. Its step scatters from glass to glass by 0.6 to 1.2 V, depending on the layer, so only the mean of many is a prediction. A state's shares are as the DFT code divides it among the atoms, and another division would give other shares.", "zero_of_the_shifts": "The blank only adds HfO₂ to HfO₂, which should shift nothing, yet its vacuum step lies 0.26 ± 0.05 V from that of the stack with no layer, for an unknown cause. So the zero of these shifts is unsure by about that much, and those from the blank were mostly more negative than the measured ones. This layer's mean shift is negative from the blank and positive from the stack with no layer, so the calculation doesn't show which way it moves a threshold.", "threshold_shift_of_all_cells_V": {"mean": -0.052, "standard_error": 0.078, "cells": 125, "mean_from_the_stack_with_no_layer": 0.204}, "r2SCAN": {"vacuum_step_hafnia_less_silica_eV": -1.104, "slab_gap_eV": 1.821, "highest_filled_state_shares": {"O": 0.93, "Si": 0.0, "Hf": 0.04, "Sc": 0.02, "Mo": 0.0}, "lowest_empty_state_shares": {"O": 0.36, "Si": 0.01, "Hf": 0.01, "Sc": 0.02, "Mo": 0.6}, "threshold_shift_V": -0.278, "largest_force_left_eV_per_angstrom": 0.251, "dopants": {"Mo": {"effective_coordination_number": 4.25, "oxygen_bond_angstrom": 1.815, "share_of_its_oxygens_on_Si": 0.11, "share_of_its_oxygens_on_Hf": 0.33}, "Sc": {"effective_coordination_number": 5.15, "oxygen_bond_angstrom": 2.102, "share_of_its_oxygens_on_Si": 0.25, "share_of_its_oxygens_on_Hf": 0.64}}, "Si_O_Si_bridges": 45, "oxygens_on_one_Si": 7, "O_O_bonds": 0}, "structure_from_the_learned_potentials": {"cell_angstrom": [10.5, 10.5, 29.0], "elements": "O O O O O O O O Si O Si O O O Si O Si O O Si O Si O O Si Si Si O O O Si O O O Si O Si O O O Si O O O O O O O O Si Si Si Si O Si O O O O Si O O Si O Si O Si O O O Si Si Hf O O Hf Hf O O O O Hf O O O O O Hf O Hf O O O O Hf O O Hf O Hf O Hf O O O O O O Hf O O O O Hf Hf Hf O Hf O O Hf O O O Hf O Hf O O O Hf Hf O O Hf O Hf O O O Hf O Hf O O Sc O O O Sc Sc Mo O Sc Mo O O O O O O O O Sc O Sc O", "tags": "00101010110110110010100000011110010101010110100010100010111100111010101121212222121221211112112121121212221122221211212211212212212211211112121111111111111111111111111", "positions_angstrom": [[5.346, 7.885, 5.516], [6.791, 5.822, 5.917], [9.645, 10.308, 9.526], [0.037, 2.566, 6.732], [7.94, 8.184, 12.166], [3.437, 4.273, 8.151], [7.87, 5.64, 12.525], [1.665, 0.792, 5.764], [3.119, 9.396, 10.826], [8.078, 1.682, 10.504], [1.586, 2.216, 6.526], [7.308, 4.868, 10.047], [0.095, 8.31, 11.106], [2.336, 8.826, 7.262], [8.115, 0.411, 9.495], [1.683, 3.656, 9.778], [7.77, 0.373, 6.365], [4.191, 5.452, 5.893], [6.916, 3.25, 12.115], [1.474, 7.513, 7.739], [4.323, 2.609, 12.633], [8.383, 5.905, 6.186], [7.542, 0.557, 7.96], [5.347, 9.317, 7.713], [9.937, 8.491, 5.976], [5.214, 8.133, 8.827], [2.143, 9.734, 5.901], [10.42, 3.419, 11.734], [5.442, 8.713, 12.058], [4.006, 8.724, 9.687], [0.215, 9.898, 10.686], [5.153, 6.782, 7.912], [8.458, 3.424, 8.052], [0.718, 1.961, 14.058], [2.932, 2.97, 8.966], [3.754, 0.15, 11.634], [5.375, 6.476, 6.315], [7.127, 9.92, 10.28], [8.534, 5.994, 7.811], [2.643, 8.009, 11.68], [9.028, 3.075, 6.554], [9.028, 1.865, 13.019], [9.925, 4.965, 9.687], [8.937, 9.77, 6.066], [1.168, 5.766, 11.421], [9.098, 7.178, 5.44], [3.725, 9.862, 5.46], [1.899, 6.135, 6.959], [1.918, 2.019, 11.883], [8.52, 4.809, 8.922], [6.759, 8.62, 11.124], [2.922, 4.879, 6.72], [5.168, 9.394, 6.084], [10.449, 7.977, 7.431], [7.779, 7.015, 13.356], [0.84, 8.941, 5.197], [6.363, 7.638, 9.882], [0.054, 0.376, 11.967], [1.757, 9.996, 10.145], [0.328, 1.992, 12.442], [6.382, 10.398, 5.651], [2.355, 1.893, 7.913], [1.337, 7.28, 10.889], [3.882, 2.273, 10.062], [7.66, 1.82, 12.106], [8.192, 1.866, 5.857], [3.436, 1.75, 11.556], [2.261, 3.598, 5.928], [1.675, 7.201, 9.306], [8.988, 4.465, 5.702], [0.581, 4.415, 10.659], [6.834, 4.772, 11.627], [3.88, 2.344, 23.378], [9.756, 2.491, 18.328], [2.591, 4.097, 23.748], [5.489, 7.541, 18.498], [1.214, 4.096, 22.278], [0.092, 9.346, 21.981], [7.872, 5.839, 21.787], [7.866, 9.341, 21.786], [4.37, 2.4, 18.072], [3.877, 9.344, 23.378], [9.366, 9.116, 17.812], [5.345, 5.845, 21.98], [5.031, 7.594, 23.799], [6.715, 4.096, 20.139], [2.618, 9.344, 21.795], [5.53, 4.032, 18.509], [6.678, 5.868, 18.186], [0.181, 4.282, 18.395], [5.329, 5.293, 12.181], [7.836, 7.593, 23.739], [6.742, 0.594, 20.073], [4.054, 9.029, 17.795], [1.214, 7.597, 22.28], [10.445, 9.304, 14.959], [2.586, 0.594, 23.749], [2.8, 9.324, 19.659], [9.546, 5.943, 18.081], [3.882, 5.844, 23.376], [5.905, 3.872, 14.765], [6.466, 4.096, 22.273], [7.889, 9.932, 15.028], [10.277, 7.597, 23.803], [5.033, 4.095, 23.8], [2.588, 7.597, 23.751], [6.869, 2.431, 18.154], [1.768, 1.957, 17.968], [9.125, 9.344, 23.37], [2.622, 5.848, 21.794], [0.095, 2.347, 21.982], [5.341, 9.346, 21.983], [1.488, 4.093, 19.975], [9.127, 2.345, 23.371], [1.575, 2.224, 15.9], [0.198, 0.553, 18.327], [5.028, 0.596, 23.802], [2.958, 2.231, 19.601], [7.835, 0.597, 23.735], [10.275, 0.595, 23.799], [8.034, 9.332, 19.631], [4.024, 7.541, 19.855], [7.838, 4.098, 23.748], [6.678, 7.582, 20.142], [6.458, 0.596, 22.27], [7.869, 2.353, 21.787], [8.986, 8.541, 15.827], [0.098, 5.847, 21.986], [10.28, 4.094, 23.801], [1.496, 0.622, 20.126], [1.212, 0.596, 22.278], [9.127, 5.843, 23.373], [9.198, 7.655, 19.978], [1.522, 7.569, 20.199], [6.461, 7.596, 22.269], [4.029, 0.466, 19.674], [2.876, 5.823, 19.705], [1.187, 4.132, 16.46], [9.229, 0.488, 19.719], [2.62, 2.342, 21.796], [8.141, 5.897, 19.668], [5.342, 2.346, 21.982], [8.197, 2.376, 19.667], [9.221, 4.218, 19.943], [1.38, 9.345, 18.259], [9.659, 0.556, 14.557], [6.626, 9.212, 18.153], [2.67, 7.716, 16.052], [6.71, 0.704, 12.79], [6.08, 9.771, 13.985], [0.206, 7.629, 18.644], [3.573, 9.343, 15.925], [4.029, 4.111, 19.893], [5.588, 0.681, 18.325], [4.445, 3.937, 13.941], [5.21, 10.256, 15.898], [6.332, 7.389, 14.051], [3.351, 3.108, 15.1], [1.603, 6.044, 18.135], [4.174, 5.708, 17.798], [8.827, 7.018, 14.563], [3.678, 5.614, 14.321], [2.511, 0.228, 15.802], [4.587, 7.133, 13.051], [4.079, 8.83, 14.226], [2.675, 5.739, 16.398], [10.417, 1.095, 16.337]]}, "structure_after_r2SCAN": {"cell_angstrom": [10.5, 10.5, 29.0], "elements": "O O O O O O O O Si O Si O O O Si O Si O O Si O Si O O Si Si Si O O O Si O O O Si O Si O O O Si O O O O O O O O Si Si Si Si O Si O O O O Si O O Si O Si O Si O O O Si Si Hf O O Hf Hf O O O O Hf O O O O O Hf O Hf O O O O Hf O O Hf O Hf O Hf O O O O O O Hf O O O O Hf Hf Hf O Hf O O Hf O O O Hf O Hf O O O Hf Hf O O Hf O Hf O O O Hf O Hf O O Sc O O O Sc Sc Mo O Sc Mo O O O O O O O O Sc O Sc O", "tags": "00101010110110110010100000011110010101010110100010100010111100111010101121212222121221211112112121121212221122221211212211212212212211211112121111111111111111111111111", "positions_angstrom": [[5.346, 7.885, 5.516], [6.791, 5.822, 5.917], [9.736, 10.367, 9.399], [0.037, 2.566, 6.732], [7.943, 8.05, 12.196], [3.437, 4.273, 8.151], [7.824, 5.531, 12.514], [1.665, 0.792, 5.764], [3.096, 9.368, 10.789], [8.095, 1.688, 10.423], [1.586, 2.216, 6.526], [7.287, 4.868, 10.0], [0.054, 8.272, 11.0], [2.336, 8.826, 7.262], [8.184, 0.403, 9.451], [1.692, 3.687, 9.759], [7.77, 0.373, 6.365], [4.191, 5.452, 5.893], [6.851, 3.206, 12.023], [1.474, 7.513, 7.739], [4.206, 2.553, 12.597], [8.383, 5.905, 6.186], [7.542, 0.557, 7.96], [5.347, 9.317, 7.713], [9.937, 8.491, 5.976], [5.214, 8.133, 8.827], [2.143, 9.734, 5.901], [10.412, 3.402, 11.688], [5.503, 8.727, 11.988], [3.992, 8.673, 9.68], [0.214, 9.855, 10.589], [5.153, 6.782, 7.912], [8.458, 3.424, 8.052], [0.783, 1.831, 13.854], [2.932, 2.97, 8.966], [3.741, 0.107, 11.597], [5.375, 6.476, 6.315], [7.373, 9.828, 10.308], [8.534, 5.994, 7.811], [2.603, 8.002, 11.653], [9.028, 3.075, 6.554], [9.028, 1.811, 12.907], [9.92, 4.984, 9.683], [8.937, 9.77, 6.066], [1.159, 5.753, 11.422], [9.098, 7.178, 5.44], [3.725, 9.862, 5.46], [1.899, 6.135, 6.959], [1.831, 1.892, 11.631], [8.52, 4.809, 8.922], [6.845, 8.568, 11.109], [2.922, 4.879, 6.72], [5.168, 9.394, 6.084], [10.449, 7.977, 7.431], [7.693, 6.886, 13.372], [0.84, 8.941, 5.197], [6.385, 7.646, 9.849], [-0.001, 0.262, 11.912], [1.756, 9.952, 10.076], [0.271, 1.925, 12.306], [6.382, 10.398, 5.651], [2.355, 1.893, 7.913], [1.312, 7.252, 10.859], [3.905, 2.257, 10.026], [7.655, 1.809, 12.018], [8.192, 1.866, 5.857], [3.384, 1.694, 11.474], [2.261, 3.598, 5.928], [1.692, 7.163, 9.292], [8.988, 4.465, 5.702], [0.576, 4.416, 10.64], [6.796, 4.732, 11.558], [3.953, 2.118, 22.997], [9.752, 2.262, 17.977], [2.664, 3.871, 23.367], [5.625, 7.243, 18.059], [1.287, 3.87, 21.897], [0.165, 9.12, 21.6], [7.945, 5.613, 21.406], [7.94, 9.115, 21.406], [4.386, 2.21, 17.662], [3.95, 9.118, 22.997], [9.578, 9.046, 17.628], [5.418, 5.619, 21.599], [5.104, 7.368, 23.418], [6.776, 3.842, 19.758], [2.691, 9.118, 21.414], [5.6, 3.811, 18.114], [6.787, 5.577, 17.812], [0.243, 4.032, 18.087], [5.28, 5.241, 12.048], [7.909, 7.367, 23.358], [6.79, 0.257, 19.571], [4.334, 8.932, 17.539], [1.287, 7.371, 21.899], [10.298, 9.014, 14.939], [2.659, 0.368, 23.368], [2.96, 9.117, 19.313], [9.651, 5.738, 17.766], [3.955, 5.618, 22.995], [5.913, 3.948, 14.626], [6.538, 3.87, 21.892], [7.876, 9.919, 14.818], [10.35, 7.371, 23.422], [5.106, 3.869, 23.419], [2.661, 7.371, 23.37], [6.899, 2.21, 17.746], [1.755, 1.934, 17.714], [9.198, 9.118, 22.99], [2.695, 5.622, 21.413], [0.168, 2.12, 21.601], [5.414, 9.12, 21.602], [1.562, 3.901, 19.66], [9.2, 2.119, 22.99], [1.608, 2.107, 15.65], [0.283, 0.357, 18.062], [5.101, 0.37, 23.421], [3.028, 2.059, 19.27], [7.908, 0.371, 23.354], [10.348, 0.369, 23.418], [8.141, 9.104, 19.247], [4.13, 7.307, 19.436], [7.911, 3.872, 23.367], [6.742, 7.394, 19.734], [6.531, 0.37, 21.889], [7.942, 2.127, 21.406], [8.691, 8.454, 15.826], [0.17, 5.621, 21.606], [10.352, 3.868, 23.42], [1.579, 0.412, 19.774], [1.285, 0.37, 21.897], [9.2, 5.617, 22.992], [9.301, 7.435, 19.626], [1.622, 7.366, 19.823], [6.534, 7.37, 21.888], [4.095, 0.316, 19.31], [2.976, 5.619, 19.342], [1.114, 3.996, 16.126], [9.305, 0.301, 19.458], [2.693, 2.116, 21.415], [8.244, 5.677, 19.296], [5.415, 2.12, 21.601], [8.22, 2.138, 19.28], [9.28, 3.984, 19.597], [1.606, 9.176, 17.872], [9.77, 0.255, 14.325], [7.065, 8.602, 17.45], [2.798, 7.588, 15.876], [6.661, 0.717, 12.641], [6.06, 9.835, 13.867], [0.339, 7.428, 18.282], [3.571, 9.23, 15.759], [4.116, 3.904, 19.522], [5.553, 0.54, 17.82], [4.468, 3.979, 13.77], [5.228, 10.291, 15.73], [6.219, 7.255, 13.992], [3.359, 3.28, 15.02], [1.693, 5.816, 17.796], [4.262, 5.483, 17.41], [8.651, 6.865, 14.643], [3.633, 5.632, 14.053], [2.56, 0.153, 15.584], [4.555, 7.146, 12.91], [4.084, 8.851, 14.056], [2.682, 5.48, 16.058], [10.529, 0.902, 16.067]]}, "run_times": ["melt and quench of 2 cells with the learned potential PET-MAD, 64 runs (167 atoms): 2,486 to 5,265 s each on 4 vCPUs (AMD EPYC, Intel Xeon).", "r²SCAN relaxation, 127 runs (167 atoms): 100 to 968 s each on 16 vCPUs (AMD EPYC, Intel Xeon).", "HSE06 single point, 4 runs (167 atoms): 435 to 449 s each on 16 vCPUs (AMD EPYC)."]}